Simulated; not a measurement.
{"formula": "Hf2TiAlC", "space_group": "P4/mmm", "property": "magnetic ground state among collinear orders", "method": {"name": "r²SCAN", "program": "dft", "known_error": "On metals with no moment on V to Ni or in an f shell in our tests, it told rightly whether a magnet has a net moment or is an antiferromagnet in 4 of 7, gave moments to 7 of 18 that have no magnetic order, and made weak magnets' moments several times too large. Its competing phases and elements may have used any of our builds. Put on one zero, their energies agreed within 0.13 meV per atom in nine of ten, but about one magnetic run in fifty ended in another state."}, "notes": ["The moments are spins alone, and a site's is that within a sphere whose radius is about 0.4 of its atom's shortest bond.", "The values with spin–orbit coupling rest on a further run, with no atom moved and the spins started along c. All the others leave it out."], "caution": "Some of these results are doubtful; see the notes after them.", "values": {"magnetic_order": "antiferromagnetic", "kind_of_order_is_decided_in_this_method": true, "net_moment_μB_per_formula_unit": 0.0, "site_moments_μB": {"Ti": [0.25, -0.25]}, "with_spin_orbit": {"sizes_of_spin_moments_μB": {"Ti": 0.25}}, "without_it_on_the_same_k_points": {"sizes_of_spin_moments_μB": {"Ti": 0.25}}, "list_of_orders": [{"order": "the ground state's order (spins opposed in all of the Ti–Ti pairs at 4.47 Å)", "energy_meV_per_magnetic_atom": -10.1}, {"order": "parallel spins", "energy_meV_per_magnetic_atom": 0}, {"order": "spins opposed in half of the Ti–Ti pairs at 4.47 Å", "energy_meV_per_magnetic_atom": 0.0}, {"order": "no moments", "energy_meV_per_magnetic_atom": 4.3}]}, "structure": {"cell": {"a": 4.466, "c": 4.154}, "sites": [["Hf", "2e", 0, 0.5, 0.5], ["Ti", "1a", 0, 0, 0], ["Al", "1c", 0.5, 0.5, 0], ["C", "1b", 0, 0, 0.5]], "relaxed_in": "r²SCAN", "starting_structure": "a calculated one from the Alexandria database"}, "ground_state": {"method": "r²SCAN", "program": "dft", "energy_above_hull_meV_per_atom": 87}, "notes_on_the_results": {"notes": ["By their coarse meshes of k-points, the list's energies can be several meV off.", "Spins are parallel out to 4.15 Å, and opposed in all of the Ti–Ti pairs at 4.47 Å and in all at 6.10 Å. The spins form alternating (110) layers, 3.2 Å apart. DFT often gives a metal weak moments that the real one lacks, so this one's may not be real.", "This is the lowest state found from seven collinear starts. The list's distances and energies, per Ti, are from rougher runs with fewer k-points, on the structure relaxed from parallel spins. With the two compared states relaxed and with the full k-points, this state lies 11.3 meV per Ti below parallel spins."]}}